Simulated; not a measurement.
{"formula": "NaBr", "space_group": "Fm-3m", "property": "the electronic and static permittivities, Born charges and optical vibrations at Γ", "method": {"name": "the dielectric response, starting from the crystal as relaxed in r²SCAN+D3", "program": "our DFT code", "run_in": "r²SCAN+D3", "as_run": ["Our DFT code calculated the response to a field and the vibrations at Γ by perturbation theory in r²SCAN+D3, for the relaxed crystal."], "by_quantity": ["birefringence: r²SCAN+D3, of the electrons alone, at long wavelengths; in size", "refractive index: r²SCAN+D3, of the electrons alone, at long wavelengths"], "in_general": "Perturbation theory gives the electronic permittivity and, except in most magnets, the Born charges. Where it can't take the ground state's functional, another stands in. Harmonic vibrations give the ions' part. Against measurements, r²SCAN's electronic permittivity was typically 5% off (HSE06's 2%), at worst 31% high or 66% low, and the top frequency 3%. Across 120 crystals, r²SCAN's static permittivity was typically 4% off below 20, and 21% above. Our DFT code gives the electrons' response and force constants. A repeat uses VASP. Our own scripts take slopes where runs give only forces or Berry phases, impose symmetry and sum rules, find the modes, and apply Gonze and Lee's formulas."}, "notes": ["Our DFT code calculated the response to a field and the vibrations at Γ by perturbation theory in r²SCAN+D3, for the relaxed crystal."], "values": {"electronic_permittivity": 2.75, "static_permittivity": 5.7, "refractive_index": 1.659, "birefringence": 0, "lowest_optical_vibration_at_Γ_in_cm⁻¹": 150, "highest_vibration_at_Γ_without_the_longitudinal_shift_in_cm⁻¹": 150, "highest_vibration_at_Γ_with_the_longitudinal_shift_in_cm⁻¹": 215}, "structure": {"cell": {"a": 5.887}, "sites": [["Na", "4a", 0, 0, 0], ["Br", "4b", 0.5, 0.5, 0.5]], "relaxed_in": "r²SCAN+D3", "starting_structure": "a measured one from the Crystallography Open Database"}, "notes_on_the_results": {"notes": ["Electronic permittivity ε∞, with the ions held: 2.75. Well below the gap and above the vibrations, the mean gives a refractive index of 1.659.", "Born charges in e, as means over directions: Na +1.10, Br −1.10.", "Static permittivity, with the ions free and the cell held: 5.66. The ions' part comes from the vibration at 150 cm⁻¹, whose kinetic energy is 78% Na and 22% Br.", "Optical vibrations at Γ, without the longitudinal shift, in cm⁻¹: 150* (×3). Those marked * are infrared-active. With the field that a long polar wave brings, the highest frequency in any direction is 215 cm⁻¹."]}, "run_times": {"this_calculation": ["Our DFT code, r²SCAN+D3 DFPT Γ-point phonons, permittivity and Born charges with their ground state (2 atoms, 6×6×6 k-mesh, 6×6×6 k-mesh for the field's response in a reduced basis): 40 s on 4 vCPUs (Intel Xeon)."]}}